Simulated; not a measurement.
{"formula": "MgAl2S4", "space_group": "Pnma", "property": "elastic stiffness", "method": {"name": "r²SCAN, from the stresses under strains of about 1% with the atoms relaxed, at 0 K", "program": "our DFT code", "known_error": "In our tests of r²SCAN on semiconductors and insulators without moments, the bulk modulus was typically 6% from the measured one (167 crystals), and the shear modulus 4%, mostly too high (57)."}, "notes": ["The constants are the independent ones, in Voigt's notation, with x along a and y in the plane of a and b.", "The first three moduli are a polycrystal's, as Hill's means of Reuss's and Voigt's bounds, and they give the sound speeds and the Debye temperature. The hydrostatic bulk modulus is a single crystal's, in the limit of zero pressure. The minimum conductivity is Cahill's estimate of what vibrations alone would carry in the same solid fully disordered, at high temperature, and isn't the crystal's.", "An elastically stable crystal can still have unstable vibrations.", "The remaining notes are on the crystal's structure and ground state.", "The gap in r²SCAN is typically 20 to 30% too narrow, by our tests."], "caution": "The crystal's structure or ground state is in some doubt; see the notes after the results.", "values": {"bulk_modulus_GPa": 71.4, "shear_modulus_GPa": 38.6, "young_modulus_GPa": 98.0, "poisson_ratio": 0.27, "elastically_stable": true, "elastic_constants_GPa": {"C11": 110, "C12": 44.3, "C13": 37.6, "C22": 124, "C23": 38.3, "C33": 178, "C44": 35.8, "C55": 31.5, "C66": 34.1}, "density_g_per_cm3": 2.55, "hydrostatic_bulk_modulus_GPa": 70.4, "bulk_modulus_bounds_GPa": [70.4, 72.4], "shear_modulus_bounds_GPa": [37.4, 39.7], "universal_anisotropy_index": 0.33, "bulk_over_shear_modulus": 1.85, "young_moduli_along_x_y_z_GPa": [90.3, 103, 160], "linear_compressibilities_along_x_y_z_per_TPa": [6.02, 4.89, 3.3], "longitudinal_sound_speed_km_per_s": 6.94, "transverse_sound_speed_km_per_s": 3.89, "mean_sound_speed_km_per_s": 4.33, "debye_temperature_K": 481, "minimum_lattice_thermal_conductivity_W_per_m_K": 1.1}, "structure": {"cell": {"a": 12.549, "b": 7.234, "c": 5.925}, "sites": [["Mg", "4c", 0.2347, 0.25, 0.4979], ["Al", "4a", 0, 0, 0], ["Al", "4c", 0.4149, 0.25, 0.91], ["S", "4c", 0.0739, 0.25, 0.7711], ["S", "4c", 0.4158, 0.25, 0.2868], ["S", "8d", 0.158, 0.5048, 0.2396]], "relaxed_in": "r²SCAN", "starting_structure": "a measured one from the Crystallography Open Database"}, "ground_state": {"method": "r²SCAN", "program": "our DFT code", "energy_above_hull_meV_per_atom": 0, "magnetic_order": "none"}, "notes_on_the_results": {"notes": ["The remaining notes are on the crystal's structure and ground state.", "Only estimates put some other structures of this formula higher, so one may still be lower. They rest on stored DFT results in ABINIT's r²SCAN, shifted by a fit to the scale of our DFT code's r²SCAN. Only the shift depends on structures that a learned potential relaxed."]}, "run_times": {"this_property": ["Our DFT code, r²SCAN relaxation in a fixed cell for the elastic constants, 7 runs (28 atoms, 36 k-points): from 17 s to 20 s (both of those: 5 steps) on 16 vCPUs (AMD EPYC), summing to 2.1 min."]}}